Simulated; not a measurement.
{"formula": "Ba2CaPtO6", "space_group": "Fm-3m", "property": "magnetic moments under pressure", "method": {"name": "r²SCAN, from cells of slightly less and more volume with the shape and atoms relaxed, at 0 K", "program": "dft", "known_error": "In our tests of r²SCAN on three strongly magnetic metals, the net moment's fall with pressure was within 12% of the measured one in two of them, but three times too small in YFe₂, and in 29 crystals whose d ln m/d ln V was 1 or more, another meta-GGA found no magnetic order in half, and typically differed by a factor of two in the rest."}, "notes": ["The values leave out spin–orbit coupling.", "The remaining notes are on the crystal's structure and ground state.", "Without a U, r²SCAN can turn an insulating oxide or halide with moments into a metal.", "The magnetic orders were compared without spin–orbit coupling, which is strong on Pt, and can change which is lowest.", "r²SCAN can give a metal moments that are too large, or that the real one lacks, and can choose the wrong order."], "caution": "The crystal's structure or ground state is in some doubt; see the notes after the results.", "values": {"log_moment_slope_with_log_volume": 0.05, "hydrostatic_bulk_modulus_GPa": 120}, "structure": {"cell": {"a": 8.373}, "sites": [["Ba", "8c", 0.25, 0.25, 0.25], ["Ca", "4a", 0, 0, 0], ["Pt", "4b", 0.5, 0.5, 0.5], ["O", "24e", 0.268, 0, 0]], "relaxed_in": "r²SCAN", "starting_structure": "a calculated one from the Open Quantum Materials Database"}, "ground_state": {"method": "r²SCAN", "program": "dft", "energy_above_hull_meV_per_atom": 0, "magnetic_order": "ferromagnetic"}, "notes_on_the_results": {"notes": ["With 2% less and more volume (steps of 0.02 in ln V), and the shape and atoms relaxed, in the same magnetic order, the pressure changes by +2.52 and −2.29 GPa, which is a bulk modulus of 120 GPa.", "The integral of the spin density's size, which is 0.21 μB per atom, changes by −0.09% when squeezed and by +0.10% when stretched, so d ln m/d ln V is 0.05. The net moment doesn't change.", "The remaining notes are on the crystal's structure and ground state.", "By the formula's charges, its Pt has four 5d electrons, and in an octahedron spin–orbit coupling usually leaves such an ion with no moment (J = 0). So the real crystal may well have no moments on Pt, and no order of them. In our tests K₂OsBr₆ and Ba₂YIrO₆ kept their moments even with the coupling, though both are really non-magnetic (Warzanowski et al., doi:10.1103/PhysRevB.108.125120, 2023; and Hammerath et al., arXiv:1707.06027, 2017)."]}, "run_times": {"this_property": ["r²SCAN relaxation in a fixed cell, 3 runs (10 atoms, 9×9×9 k-mesh, spin-polarised): from 9 s (1 step) to 13 s (3 steps) on 16 vCPUs (AMD EPYC), summing to 32 s."]}}